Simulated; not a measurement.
{"formula": "GaSeF", "space_group": "Pnnm", "property": "band gap", "method": {"name": "HSE06, without phonons or spin–orbit coupling, but for the values that name the coupling", "program": "dft", "known_error": "In our tests on 150 semiconductors to which it gave 1 to 4 eV, HSE06 missed the measured gap by 0.3 eV on average, and was up to about 1 eV too narrow in ionic ones."}, "notes": ["In our tests on 16 gaps under 4 eV, HSE06 with the coupling was 0.2 eV narrower than measured on average, and it can be 1 eV narrower in an ionic crystal."], "structure": {"cell": {"a": 5.15, "b": 11.728, "c": 3.801}, "sites": [["Ga", "4g", 0.0412, 0.1736, 0], ["Se", "4g", 0.1777, 0.6422, 0], ["F", "4g", 0.2138, 0.9288, 0]], "relaxed_in": "r²SCAN+rVV10", "starting_structure": "a calculated one from the Alexandria database"}, "values": {"band_gap_eV": 3.74, "gap_type": "direct", "valence_top_at": "Γ", "conduction_bottom_at": "Γ", "least_direct_gap_eV": 3.74, "band_gap_with_spin_orbit_eV": 3.68}, "ground_state": {"method": "r²SCAN+rVV10", "program": "dft", "energy_above_hull_meV_per_atom": 99, "band_gap_eV": 3.07, "magnetic_order": "none"}, "notes_on_the_results": {"notes": ["The gap with spin–orbit coupling is HSE06's, less the 0.06 eV that the coupling takes from the gap in r²SCAN on this structure."]}, "run_times": {"this_property": ["HSE06 single point with band energies (12 atoms, 30 k-points, bands at 2 k-points): 17 s on 16 vCPUs (AMD EPYC).", "r²SCAN single point, 2 runs (12 atoms): 9 s (40 k-points) and 18 s (180 k-points) on 4 vCPUs (AMD EPYC).", "r²SCAN single point with band energies (12 atoms, 40 k-points, bands at 86 k-points): 9 s on 16 vCPUs (AMD EPYC).", "r²SCAN single point with band energies (12 atoms, 40 k-points, bands at 4 k-points): 9 s on 4 vCPUs (AMD EPYC).", "r²SCAN+SOC single point with band energies (12 atoms, 40 k-points, with a search for the band edges over many further k-points): 18 s on 16 vCPUs (AMD EPYC).", "Together these used 14 vCPU-minutes.", "Of these, the runs added for a study of the band edges with spin–orbit coupling (methods run: r²SCAN, r²SCAN+SOC) used 9.6 vCPU-minutes.", "A calculation may also rest on runs that weren't added for it."]}}